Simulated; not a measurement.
{"formula": "C16H18Cs2N4O12V2", "space_group": "P-1", "property": "band gap", "method": {"name": "HSE06, without phonons or spin–orbit coupling, but for the values that name the coupling", "program": "dft", "known_error": "In our tests on 25 oxides of early transition metals to which it gave 2 to 4 eV, HSE06 missed the measured gap, mostly an edge of absorption, by 0.4 eV on average, and was usually too wide."}, "notes": ["HSE06's band edges were sought on its k-mesh, at points where the ground state's bands lie at or near their edges, and where its own levels pointed to a narrower gap. So a place that symmetry doesn't fix is usually taken from those bands, and is only rough.", "Coordinates of k are in the reciprocal axes of the conventional cell."], "values": {"band_gap_eV": 2.46, "gap_type": "indirect", "valence_top_at": "near k = (0.35, 0.24, 0.34)", "conduction_bottom_at": "zone-boundary point k = (0, 0.5, 0.5)", "least_direct_gap_eV": 2.64, "least_direct_gap_at": "near k = (0.11, 0.4, 0.47)", "band_gap_with_spin_orbit_eV": 2.46}, "structure": {"cell": {"a": 7.274, "b": 9.135, "c": 10.019, "alpha": 65.08, "beta": 82.89, "gamma": 76.58}, "sites": [["Cs", "2i", 0.1939, 0.2226, 0.4532], ["V", "2i", 0.2865, 0.7496, 0.7323], ["C", "2i", 0.071, 0.5525, 0.965], ["C", "2i", 0.1818, 0.098, 0.0117], ["C", "2i", 0.1894, 0.9941, 0.1616], ["C", "2i", 0.3146, 0.1957, 0.9489], ["C", "2i", 0.3272, 0.9892, 0.2481], ["C", "2i", 0.4125, 0.7016, 0.0353], ["C", "2i", 0.4529, 0.1964, 0.0348], ["C", "2i", 0.4582, 0.0926, 0.1874], ["O", "2i", 0.0455, 0.6284, 0.3076], ["O", "2i", 0.089, 0.6164, 0.8233], ["O", "2i", 0.155, 0.8706, 0.5922], ["O", "2i", 0.2661, 0.4882, 0.5531], ["O", "2i", 0.4148, 0.9112, 0.7267], ["O", "2i", 0.451, 0.6219, 0.6867], ["N", "2i", 0.1708, 0.5768, 0.0509], ["N", "2i", 0.2922, 0.6777, 0.9643], ["H", "2i", 0.0698, 0.4171, 0.6552], ["H", "2i", 0.0866, 0.6047, 0.2201], ["H", "2i", 0.0736, 0.1029, 0.9442], ["H", "2i", 0.0888, 0.9136, 0.2121], ["H", "2i", 0.2189, 0.5588, 0.4545], ["H", "2i", 0.313, 0.2755, 0.8323], ["H", "2i", 0.3425, 0.5452, 0.581], ["H", "2i", 0.3322, 0.9082, 0.3645], ["H", "2i", 0.4128, 0.6362, 0.1548]], "relaxed_in": "r²SCAN+rVV10", "starting_structure": "a measured one from the Crystallography Open Database"}, "ground_state": {"method": "r²SCAN+rVV10", "program": "dft", "energy_above_hull_meV_per_atom": 184, "band_gap_eV": 1.8, "magnetic_order": "none"}, "notes_on_the_results": {"notes": ["Spin–orbit coupling doesn't change the gap in r²SCAN on this structure, and so is taken not to change HSE06's."]}, "run_times": {"this_property": ["HSE06 single point with band energies (54 atoms, 24 k-points, bands at 7 k-points): 81 s on 32 vCPUs (AMD EPYC).", "r²SCAN single point, 2 runs (54 atoms): 12 s (24 k-points) and 22 s (72 k-points) on 16 vCPUs (AMD EPYC).", "r²SCAN single point with band energies, 3 runs (54 atoms, 24 k-points): from 18 s (bands at 15 k-points) to 32 s (bands at 77 k-points) on 16 vCPUs (AMD EPYC), summing to 77 s.", "r²SCAN+SOC single point with band energies (54 atoms, 24 k-points, with a search for the band edges over many further k-points): 51 s on 16 vCPUs (AMD EPYC).", "Together these used 86 vCPU-minutes.", "Of these, the runs added for a study of the band edges with spin–orbit coupling (methods run: r²SCAN, r²SCAN+SOC) used 43 vCPU-minutes.", "A calculation may also rest on runs that weren't added for it."]}}